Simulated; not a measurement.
{"formula": "MnFe2Ir5", "space_group": "Pbam", "property": "plasma frequency and Fermi velocity", "method": {"name": "r²SCAN", "program": "The DFT code and BoltzTraP2 26.3.1", "known_error": "In our tests on 28 metals, its plasma frequencies missed the measured ones by 13% in the median and were mostly too high, most of all in the magnets Fe and FeSn, at 1.7 and 2.6 times the measured."}, "notes": ["BoltzTraP2 interpolated the bands from 5125 irreducible k-points. The sums over the Fermi surface are at 300 K, without spin–orbit coupling. The plasma frequency is Drude's, unscreened. All electrons are taken to have one mean free path λ, which isn't calculated. Correlations that make electrons heavier are left out.", "These are the figures of the magnetic order that is given, and can change much with that order.", "The remaining notes are on the crystal's structure and ground state.", "r²SCAN puts the magnetic metals Cr, Fe and Co too low in energy beside many of their compounds, so one that has been made can seem unstable, most of all where that element is among its competing phases.", "r²SCAN can give a metal moments that are too large, or that the real one lacks, and can choose the wrong order."], "values": {"plasma_frequency_eV": 3.05, "rms_fermi_velocity_1e5_m_per_s": 2.68, "resistivity_times_mean_free_path_1e-16_ohm_m2": 15.7, "lowest_plasma_frequency_eV": 2.08, "highest_plasma_frequency_eV": 3.51, "resistivity_times_mean_free_path_along_best_axis_1e-16_ohm_m2": 12.6, "resistivity_times_mean_free_path_along_worst_axis_1e-16_ohm_m2": 29.5}, "structure": {"cell": {"a": 5.343, "b": 10.634, "c": 3.837}, "sites": [["Mn", "2a", 0, 0, 0], ["Fe", "4h", 0.2317, 0.3694, 0.5], ["Ir", "2c", 0, 0.5, 0], ["Ir", "4g", 0.0218, 0.7514, 0], ["Ir", "4h", 0.2319, 0.1201, 0.5]], "relaxed_in": "r²SCAN", "starting_structure": "a calculated one from the Alexandria database"}, "ground_state": {"method": "r²SCAN", "program": "dft", "energy_above_hull_meV_per_atom": 50, "magnetic_order": "antiferromagnetic"}, "notes_on_the_results": {"notes": ["The plasma frequency is 3.51 eV along a, 3.36 along c and 2.08 along b, with a root mean square of 3.05. On their own k-mesh, these sums have 0.67 states per eV and atom at the Fermi level.", "The resistivity times λ is 12.6 × 10⁻¹⁶ Ω m² along c, 12.8 along a and 29.5 along b, with a harmonic mean of 15.7."]}, "run_times": {"this_property": ["r²SCAN single point with band energies, 29 runs (16 atoms, 420 k-points, spin-polarised): from 39 s (bands at 342 k-points) to 3.1 min (bands at 341 k-points) on 16 vCPUs, summing to 46 min.", "BoltzTraP2, band interpolation and Boltzmann transport, 4 runs (16 atoms): from 5 s (26 bands, 95 irreducible k-points) to 22 s (30 bands, 1,885 irreducible k-points) on 4 vCPUs (AMD EPYC), summing to 41 s.", "BoltzTraP2, band interpolation and Boltzmann transport (16 atoms, 30 bands, 5,125 irreducible k-points): 61 s on 32 vCPUs (AMD EPYC).", "Together these used 13 vCPU-hours."]}}